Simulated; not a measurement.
{"material": "rutile TiO₂, as a (111) film at +0.5% biaxial strain", "wanted": "its permittivity, soft modes and gap, as a capacitor's dielectric", "series": ["rutile TiO₂, as a (hkl) film at +0.5% biaxial strain: the film's plane changes", "rutile TiO₂, as a (111) film under biaxial strain: the strain changes"], "method": "Plane-wave PAW DFT in VASP 6.6.1 (a patched build, r10), at 0 K and without spin, in a neutral periodic cell, Ti₈O₁₆. It has a cutoff of 600 eV, mostly the GW potentials, a correction for Pulay stress, and 16 k-points, moved a quarter of a step off Γ. The learned potential PET-MAD searched for distortions from 33 shaken starts, and PBEsol relaxed its lowest minimum. Each functional relaxed the atoms and the lattice itself, and went on downhill wherever a vibration at Γ was unstable, alone or with a strain, whose stiffness was taken from the learned potential. So only distortions with this cell's period were tried. The film is a bulk cell with no surfaces, which can stretch and shear out of its plane. Its strain is counted from the stress-free cell's lattice in the same functional, made tetragonal at its own volume, and is positive in tension. Force constants are by central differences: along all 69 directions in PBEsol, and along the soft and polar ones (14 in r²SCAN+rVV10 and 13 in the LDA) in the others, with PBEsol's between the rest. Optical permittivities and Born charges are by perturbation theory, which VASP doesn't have for meta-GGAs. So each permittivity that is labelled r²SCAN+rVV10 has that functional's structure and forces, but PBEsol's optical part and Born charges on that structure. For fields of 1 MV/cm, the atoms are relaxed at fixed strain under the field's forces on their zero-field Born charges, with the symmetry that the field leaves. Gaps are on a finer mesh through Γ. A hybrid's is for the r²SCAN+rVV10 structure, as PBEsol's gap there plus the hybrid's change from it on a coarse mesh. The dielectric-dependent hybrid is PBE0 with its share of exact exchange set to 1 over PBEsol's mean optical permittivity there.", "definitions": "Permittivities are relative and at fixed strain, for one domain with classical ions at 0 K, and have no part from moving walls, hopping defects or carriers. a, b and c are the conventional axes of the ideal rutile structure, as this cell deforms them. Where it shears them, values along a, b and c are along the three perpendicular directions that lie nearest to them. A mean is a third of the trace. A numerical range is for every force constant being 0.1 eV/Å² stiffer or softer, and a permittivity is given as over a value where a direction that carries a dipole is too flat to resolve. The permittivity between two fields is the change in electric displacement over the change in field, each applied to the relaxed cell. An axis's soft mode is the lowest transverse vibration that gives at least a tenth of the ions' permittivity along it, or else the one that gives most. Where several give about a tenth, a slight change in the forces can change which that is. Even with no strain, a film's plane can split equal vibrations, and so their share. A negative frequency is an imaginary one. A polar distortion is one that allows a polarisation which the ions on their ideal sites wouldn't, and may be only a dopant's off-centring. Shifts are from the nearest ideal sites, less the anions' mean shift. Their polarisation has no part from the electrons, and includes that of the atoms that move around a dopant or vacancy, which isn't ferroelectricity. Space groups hold within 0.012 Å, and coordinations are Hoppe's effective ones. A cell's framework is the bonds of the cations on Ti's sites, up to 1.3 times each one's mean length. The cell counts as its phase while it keeps most of the ideal framework's bonds, gains few others, and keeps roughly its shape, so it may be tilted, distorted, or rebuilt around a dopant.", "known_errors": ["Against measurements, where the first method is judged by marks that were set beforehand. In these checks alone, a cell with any polar distortion counts as having a 1/ε of 0, since none of the measured crystals is ferroelectric.", "1/ε of rutile, anatase, SnO₂ and GeO₂ at room temperature, in r²SCAN+rVV10, PBEsol and the LDA: 7 values are off by a mean 27%, 31% and 21%, or with signs −23%, −31% and −19% (mark 20%). That misses.", "1/ε of rutile, titanates and BaZrO₃ under 50 K, in r²SCAN+rVV10, PBEsol and the LDA: 6 values are off by a mean 32%, 49% and 31%, or with signs −27%, −49% and −2.7% (mark 20%). That misses.", "1/ε between undoped oxides or their axes, in r²SCAN+rVV10, PBEsol and the LDA: 20 changes are off by 23%, 24% and 26% of their mean size (mark 50%); the sign is right in 20, 20 and 20 of 20 (mark 80%). That passes. Scored again afterwards, with each polar cell's own permittivity: 20 changes are off by 24%, 26% and 26% of their mean size; the sign is right in 20, 19 and 20 of 20.", "Anatase's soft mode under strain, with no measurement on strained rutile, in r²SCAN+rVV10, PBEsol and the LDA: 3 changes are off by 113%, 121% and 62% of their mean size (mark 50%); the sign is right in 3, 3 and 3 of 3 (mark 100%). That misses.", "SrTiO₃'s permittivity between ±1 MV/cm at room temperature, from a fit that is probably extrapolated, and which of two directions in rutile a field lowers more, in r²SCAN+rVV10, PBEsol and the LDA: 1 value is off by 39%, 54% and 17%, or with signs 39%, 54% and 17% (mark 30%); the sign is right in 1, 1 and 1 of 1 (mark 100%). That misses.", "Undoped oxides' soft modes at room temperature, in r²SCAN+rVV10, PBEsol and the LDA: 11 values are off by a mean 17%, 27% and 15%, or with signs −14%, −27% and −9% (mark 15%). That misses.", "Lattice constants from rutile to RuO₂, IrO₂ and SnO₂, in r²SCAN+rVV10, PBEsol and the LDA: 6 changes are off by 10%, 17% and 16% of their mean size (mark 20%); the sign is right in 6, 6 and 6 of 6 (mark 100%). That passes.", "Undoped oxides' lattice constants at room temperature, in r²SCAN+rVV10, PBEsol and the LDA: 12 values are off by a mean 0.2%, 0.3% and 1.2%, or with signs −0.2%, −0.3% and −1.2% (mark 0.5%). That passes.", "Undoped oxides' optical permittivity, which for the first method is PBEsol's on its structure, in r²SCAN+rVV10, PBEsol and the LDA: 7 values are off by a mean 15%, 16% and 15%, or with signs 15%, 16% and 15% (mark 10%). That misses.", "Undoped oxides' gaps, mostly optical ones, in HSE06, the dielectric-dependent hybrid, r²SCAN+rVV10, PBEsol and the LDA: 18 values are off by a mean 8%, 6%, 29%, 42% and 40%, or with signs −2.6%, 3.0%, −29%, −42% and −40% (mark 10%); 11 changes are off by 38%, 20%, 38%, 48% and 43% of their mean size (mark 50%); the sign is right in 10, 11, 10, 9 and 10 of 11 (mark 80%). That passes.", "Undoped rutile TiO₂ is much too soft here. Its permittivity in r²SCAN+rVV10 is about 270 along a and 440 along c, against a measured 90 and 167 at room temperature, and 115 and 251 at 4 K (Samara and Peercy). So it probably turns polar too readily with strain or dopants. In PBEsol even the stress-free crystal distorts, by its vibration at (½, ½, ¼), which the real one doesn't.", "A ferroelectric cell's permittivity is that of one frozen domain. So a dopant or strain that makes it more polar can lower it here, and yet raise it at room temperature, by bringing the Curie point nearer. No such permittivity has a check against measurements.", "A finer k-mesh moved a soft mode's force constant by up to 0.1 eV/Å² in rutile, anatase and SrTiO₃, which is about 3% of a permittivity of 100, and 30% of one of 1,000. Equivalent axes can differ by as much. Four cases were repeated whole on finer meshes, which moved their gaps by under 1%.", "In the first 63 repeats in Quantum ESPRESSO, with other potentials, PBEsol's 1/ε differed by a median 3%. Soft crystals differed more: KTaO₃'s permittivity was about 330 here and 2,500 there, and BaO's 109 and 75.", "The learned potential slightly favours polar forms. Of the first 135 cells that were searched again from another seed, two ended lower, by 1 and 4 meV per formula unit. "], "doubts": ["Some of these results are doubtful; see the notes after them."], "static_permittivity_normal_to_the_film": {"r²SCAN+rVV10": 353, "PBEsol": 476, "LDA": 302}, "static_permittivity_along_a_b_c": {"r²SCAN+rVV10": [284, 284, 520], "PBEsol": [246, 246, 810], "LDA": [245, 245, 449]}, "mean_static_permittivity": {"r²SCAN+rVV10": 363, "PBEsol": 435, "LDA": 313}, "principal_static_permittivities": {"r²SCAN+rVV10": [273, 280, 540], "PBEsol": [221, 256, 830], "LDA": [198, 286, 454]}, "optical_permittivity_along_a_b_c": {"PBEsol on the r²SCAN+rVV10 structure": [7.34, 7.34, 8.85], "PBEsol": [7.18, 7.18, 8.76], "LDA": [7.41, 7.41, 8.91]}, "normal to the film": {"static_permittivity's_numerical_range": {"r²SCAN+rVV10": [326, 385], "PBEsol": [419, 550], "LDA": [282, 324]}, "permittivity_between_fields_of_±1_MV_per_cm": {"r²SCAN+rVV10": 267, "PBEsol": 349, "LDA": 232}, "polarisation_gained_in_each_field_uC_per_cm2": {"r²SCAN+rVV10": [23.54, 23.54], "PBEsol": [30.85, 30.85], "LDA": [20.43, 20.43]}, "energy_stored_in_each_field_J_per_cm3": {"r²SCAN+rVV10": [10.02, 10.02], "PBEsol": [10.79, 10.79], "LDA": [8.95, 8.95]}}, "soft_mode_along_a_b_c_per_cm": {"r²SCAN+rVV10": [93, 93, 93], "PBEsol": [88, 88, 72], "LDA": [106, 106, 88]}, "its_share_of_the_ions'_permittivity": {"r²SCAN+rVV10": [0.19, 0.19, 0.75], "PBEsol": [0.12, 0.12, 0.61], "LDA": [0.58, 0.58, 0.13]}, "the_cell's_lowest_and_highest_optical_vibration_per_cm": {"PBEsol": [16, 789]}, "gap_eV": {"r²SCAN+rVV10": 2.21, "PBEsol": 1.88, "LDA": 1.84, "HSE06": 3.4, "dielectric-dependent hybrid": 3.01}, "dielectric-dependent_hybrid's_share_of_exact_exchange": 0.128, "space_group": {"r²SCAN+rVV10": "C2/c", "PBEsol": "C2, barely polar", "LDA": "C2/m"}, "a_b_c_A": {"r²SCAN+rVV10": [4.6, 4.6, 2.95], "PBEsol": [4.609, 4.609, 2.939], "LDA": [4.568, 4.568, 2.917]}, "angles_deg": {"r²SCAN+rVV10": [90.3, 90.3, 90.2], "PBEsol": [90.3, 90.3, 90.2], "LDA": [90.3, 90.3, 90.2]}, "volume_per_formula_unit_A3": {"r²SCAN+rVV10": 31.21, "PBEsol": 31.22, "LDA": 30.44}, "mean_polar_shift_of_Ti_along_a_b_c_A": {"r²SCAN+rVV10": [0.0, 0.0, 0.0], "PBEsol": [0.0, 0.0, 0.0], "LDA": [0.0, 0.0, 0.0]}, "polarisation_of_the_ions'_shifts_by_formal_charges_uC_per_cm2": {"r²SCAN+rVV10": 0.0, "PBEsol": 0.0, "LDA": 0.0}, "saddles_that_it_left": {"PBEsol": ["Cm, with a vibration of 46i per cm, for a gain of 0.47 meV per formula unit", "C2/c, with a vibration of 30i per cm, for a gain of 0.06 meV per formula unit"]}, "as_a_film": {"normal_along_a_b_c": [0.48, 0.48, 0.74], "mean_stress_in_the_plane_GPa": {"r²SCAN+rVV10": 2.0, "PBEsol": 1.8, "LDA": 2.2}, "energy_over_the_stress-free_cell_meV_per_formula_unit": {"r²SCAN+rVV10": 2.2, "PBEsol": 1.8, "LDA": 2.2}}, "what_explains_them_in_r²SCAN+rVV10": {"by_element": {"Ti": {"mean_bond_A": 1.957, "shortest_bond_A": 1.917, "coordination": 6.0, "largest_shift_A": 0.05, "mean_PBEsol_born_charge_along_a_b_c_e": [6.22, 6.22, 7.66]}, "O": {"largest_shift_A": 0.01, "mean_PBEsol_born_charge_along_a_b_c_e": [-3.11, -3.11, -3.83]}}, "framework's_bonds": {"ideal": 48, "lost": 0, "new": 0}, "valence_edge": {"over_the_mean_potential_at_the_oxygen_cores_eV": 122.77, "elements'_shares": {"O": 0.96}}, "conduction_edge": {"over_the_mean_potential_at_the_oxygen_cores_eV": 124.98, "elements'_shares": {"Ti": 0.96}}}, "changes": {"from": "rutile TiO₂, as a (111) film at 0% biaxial strain", "1000 over the static permittivity normal to the film": {"r²SCAN+rVV10": 0.0, "PBEsol": 0.4, "LDA": -0.4, "methods_agree_on_the_sign": "no"}, "1000 over the mean static permittivity": {"r²SCAN+rVV10": -0.3, "PBEsol": 0.2, "LDA": -0.9, "methods_agree_on_the_sign": "too close to tell"}, "the permittivity between fields of ±1 MV/cm normal to the film": {"r²SCAN+rVV10": 13.0, "PBEsol": 14.0, "LDA": 12.0, "methods_agree_on_the_sign": "yes"}, "the gap, in eV": {"r²SCAN+rVV10": 0.0, "PBEsol": 0.01, "LDA": 0.0, "HSE06": 0.0, "dielectric-dependent hybrid": 0.01, "methods_agree_on_the_sign": "too close to tell"}}, "r²SCAN+rVV10_structure": {"cell_A": [[4.593, 4.593, -0.031], [4.607, -4.607, 0.0], [-4.587, 0.02, -5.884]], "fractional_positions": {"Ti": "0.3750 0.8690 0.7500; 0.1250 0.6310 0.2500; 0.8750 0.3810 0.7500; 0.2500 0.2500 0.5000; 0.6250 0.1190 0.2500; 0.0000 0.0081 0.0000; 0.7500 0.7500 0.5000; 0.5000 0.4919 0.0000", "O": "0.3749 0.1792 0.7497; 0.3750 0.5701 0.7501; 0.0550 0.7503 0.5008; 0.4450 0.7497 0.4992; 0.1251 0.3208 0.2503; 0.1250 0.9299 0.2499; 0.1950 0.4996 0.9992; 0.8749 0.0705 0.7497; 0.8750 0.6800 0.7501; 0.5550 0.2505 0.5008; 0.9450 0.2495 0.4992; 0.6251 0.4295 0.2503; 0.3050 0.0004 0.0008; 0.6950 0.9996 0.9992; 0.6250 0.8200 0.2499; 0.8050 0.5004 0.0008"}}, "notes_on_the_results": {"doubts": ["In r²SCAN+rVV10 and PBEsol a vibration is so flat that the space group, and the directions of any tilts or polarisation, aren't settled."]}, "run_times": ["a search with the learned potential PET-MAD, 2 runs (24 atoms): 63 to 137 s each on 16 vCPUs (AMD EPYC).", "PBEsol relaxation in VASP, 8 runs (24 atoms): 307 to 821 s each on 16 vCPUs (AMD EPYC, Intel Xeon).", "PBEsol forces on displaced atoms in VASP, 21 runs (24 atoms): 512 to 1,189 s each on 16 vCPUs (AMD EPYC, Intel Xeon).", "r²SCAN+rVV10 relaxation in VASP, 2 runs (24 atoms): 1,273 to 1,492 s each on 16 vCPUs (AMD EPYC).", "PBEsol permittivity and Born charges by perturbation theory in VASP, 3 runs (24 atoms): 983 to 1,226 s each on 16 vCPUs (AMD EPYC, Intel Xeon).", "r²SCAN+rVV10 forces on displaced atoms in VASP, 6 runs (24 atoms): 666 to 1,110 s each on 16 vCPUs (AMD EPYC, Intel Xeon).", "r²SCAN+rVV10 relaxation under constant forces in VASP, 3 runs (24 atoms): 1,249 to 1,655 s each on 16 vCPUs (AMD EPYC, Intel Xeon).", "r²SCAN+rVV10 levels on a fine mesh in VASP (24 atoms): 492 s on 16 vCPUs (AMD EPYC).", "PBEsol relaxation under constant forces in VASP (24 atoms): 1,051 s on 16 vCPUs (AMD EPYC).", "PBEsol levels on a fine mesh in VASP, 3 runs (24 atoms): 149 to 295 s each on 16 vCPUs (AMD EPYC, Intel Xeon).", "LDA relaxation in VASP, 2 runs (24 atoms): 460 to 877 s each on 16 vCPUs (AMD EPYC, Intel Xeon).", "LDA forces on displaced atoms in VASP, 2 runs (24 atoms): 286 to 607 s each on 16 vCPUs (Intel Xeon).", "LDA permittivity and Born charges by perturbation theory in VASP (24 atoms): 943 s on 16 vCPUs (AMD EPYC).", "LDA relaxation under constant forces in VASP (24 atoms): 247 s on 16 vCPUs (Intel Xeon).", "LDA levels on a fine mesh in VASP (24 atoms): 295 s on 16 vCPUs (AMD EPYC).", "HSE06 single point in VASP, 2 runs (24 atoms): 471 to 667 s each on 32 vCPUs (AMD EPYC).", "dielectric-dependent hybrid single point in VASP (24 atoms): 468 s on 32 vCPUs (Intel Xeon)."]}